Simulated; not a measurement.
{"formula": "In2VO5", "space_group": "Cmcm", "property": "effective masses", "method": {"name": "r²SCAN+U without spin–orbit coupling or phonons, as the bare bands' conductivity masses, averaged over each edge's carriers at 300 K", "program": "The DFT code and BoltzTraP2 26.3.1"}, "notes": ["A carrier's mass is the harmonic mean over directions.", "The distance to the next band is the least at one k-point, among the states within 0.1 eV of the edge.", "Spin–orbit coupling on its heavy atoms can change the masses markedly.", "The moments are held in their order, which a real crystal may have lost at 300 K. Another order, even of nearly the same energy, can halve or double a heavy mass.", "Values are capped at 50 mₑ. A heavier mass is only rough, and the interpolation's noise can make it far too light.", "These masses can depend strongly on the U, and with the same U two codes differed by a quarter in one of our tests. Real carriers in such a crystal may hop as small polarons, which are left out.", "The remaining notes are on the crystal's structure and ground state.", "r²SCAN+U can choose the wrong magnetic order, or give one to a crystal that really has none.", "A U can give moments to a compound with one d electron that really has none, as it does the metal SrVO₃, and VO₂, whose ions really pair."], "caution": "Some of these results are doubtful; see the notes after them.", "values": {"electron_mass_mₑ": 5.8, "electron_masses_by_direction_mₑ": {"along a": 2.4, "along c": 11, "along b": "over 50"}, "electron_density_of_states_mass_mₑ": 5.6, "effective_density_of_conduction_states_at_300_K_per_cm3": 3.4e+20, "distance_to_the_next_conduction_band_of_its_spin_eV": 0.0, "hole_mass_mₑ": 13, "hole_masses_by_direction_mₑ": {"along c": 8.3, "along b": 18, "along a": 20}, "hole_density_of_states_mass_mₑ": 16, "effective_density_of_valence_states_at_300_K_per_cm3": 1.5e+21, "distance_to_the_next_valence_band_of_its_spin_eV": 0.0}, "structure": {"cell": {"a": 3.791, "b": 10.731, "c": 10.344}, "sites": [["In", "8f", 0, 0.1393, 0.0665], ["V", "4c", 0, 0.8334, 0.25], ["O", "4c", 0, 0.2854, 0.25], ["O", "8f", 0, 0.0492, 0.6211], ["O", "8f", 0, 0.2926, 0.5933]], "relaxed_in": "r²SCAN+U (U = 1 eV on V)", "starting_structure": "a calculated one from the Alexandria database"}, "ground_state": {"method": "r²SCAN+U", "program": "dft", "energy_above_hull_meV_per_atom": 92, "magnetic_order": "antiferromagnetic"}, "notes_on_the_results": {"notes": ["Electrons: 2.39 mₑ along a, 11.0 along c and 130 along b, with a harmonic mean of 5.79. Their density-of-states mass, with all bands and valleys, is 5.64 mₑ. At the edge's own wavevector, the next band of its spin lies 0.11 eV higher. Among the states within 0.1 eV of the edge, that vertical distance falls to zero.", "The gap of these bands, 1.14 eV, is well under HSE06's, 2.74, but HSE06 can overstate the gaps of such compounds, so either may be the nearer.", "The magnetic cell is twice as large as the crystal's primitive cell. That folds the bands, so the next band can be the same one, brought from another wavevector.", "The remaining notes are on the crystal's structure and ground state.", "Another structure of this formula, one from the Materials Project in space group Pna2_1, lies 92 meV per atom below the crystal."], "on_the_method": {"known_error": "We have no test on magnets or on bands as narrow as its electrons' and holes', whose masses depend strongly on the functional and the U, and whose real carriers often hop as small polarons."}}, "run_times": {"this_property": ["r²SCAN+U single point with band energies, 6 runs (32 atoms, 90 k-points, spin-polarised): from 17 s (bands at 1 k-point) to 1.8 min (bands at 320 k-points) on 16 vCPUs (AMD EPYC), summing to 6.5 min.", "BoltzTraP2, band interpolation and Boltzmann transport (32 atoms, 12 bands, 420 irreducible k-points): 4 s on 4 vCPUs (AMD EPYC).", "Together these used 1.7 vCPU-hours."]}}